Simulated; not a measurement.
{"material": "amorphous Hf₀.₆Zr₀.₄O₂ on GaN", "family": "amorphous insulators on GaN and silicon carbide", "design": {"channel": "GaN", "host": "Hf", "guest": "Zr", "share": 0.4, "nitrogen": 0}, "what": "one cell of amorphous Hf₀.₆Zr₀.₄O₂", "formula": "Hf20Zr13O66", "method": "Quenched from the melt with the learned potential PET-MAD, which also gave the vibrations, and relaxed with its cell in r²SCAN (our DFT code). The gap with vibrations is from one snapshot, so its difference from the gap at rest is noisy. A gap is at Γ. It passes over one filled level for every 20 anions, and up to as many empty ones that are spread over fewer than ten atoms. The optical permittivity is from r²SCAN in VASP.", "check_against_measurements": {"summary": "Barriers for holes were compared with 18 photoemission values from three groups, mostly of simple oxides on GaN. A change of insulator within one group's values was 0.63 eV off, against 1.03 eV for predicting no change, but among the metal oxides alone it was hardly better than predicting no change. Barriers for electrons failed the same check (1.6 eV off, no better than no change), and oxynitrides, the interface's own dipole and the other properties are unchecked.", "properties": {"barrier for holes": {"bar": "missed, with an error in a change of 0.63 eV, where 0.5 was allowed and predicting no change gives 1.03", "least_change_taken_as_resolved": "0.65 eV"}}, "failed": {"barrier for electrons": "an error in a change of 1.63 eV, against a bar of 0.50 and 1.60 for predicting no change"}}, "known_limit": "Against 12 measured cases on GaN and SiC, ten of this method's conduction edges were within about 0.8 eV, as often high as low. MgO's was about 3 eV too low, and that of an oxide of Al and Ti 1.5 eV too high. So a change in the barrier for electrons between insulators was no better than predicting none.", "caveats": ["By our own rule, a cell is partly crystallised if its cations' strongest Bragg peak is over half a perfect crystal's. Glassy ones have 0.15 to 0.4 of it, and some lie between.", "The hybrid's gaps of these glasses can miss those of real films by about 2 eV either way. Silica's is 9.9 eV against a measured 8.9 (Afanas'ev and Stesmans, 2000), and MgO's barriers on GaN are 2.3 eV for holes and 0.1 for electrons, against a measured 1.2 and 2.8 (Supardan and colleagues, 2019)."], "quench_ps": 14.1, "partly_crystallised": false, "density_g_cm3": 7.366, "optical_permittivity_zz": 4.207, "gap_ev": {"r2scan": 4.188, "hse06": 5.279, "dielectric_dependent_pbe0": 5.927, "dielectric_dependent_pbe0_with_vibrations": 5.631}, "cations": {"Hf": {"anions_around": 6.35, "median_bond_angstrom": 2.102}, "Zr": {"anions_around": 6.231, "median_bond_angstrom": 2.117}}, "largest_force_left_ev_angstrom": 0.032, "structure_from_learned_potential": {"lattice_angstrom": [[10.954, 0.0, 0.0], [0.0, 10.954, 0.0], [0.0, 0.0, 10.954]], "sites_fractional": [["Hf", 0.2337, 0.8888, 0.1411], ["Hf", 0.9257, 0.5782, 0.3875], ["Hf", 0.5723, 0.3754, 0.0779], ["Zr", 0.761, 0.5731, 0.9645], ["Zr", 0.1266, 0.1784, 0.1458], ["O", 0.84, 0.0369, 0.095], ["O", 0.6841, 0.2344, 0.1468], ["Hf", 0.8506, 0.8823, 0.2115], ["O", 0.2518, 0.0735, 0.5049], ["O", 0.1043, 0.1842, 0.6884], ["O", 0.0334, 0.7344, 0.7946], ["O", 0.0685, 0.5364, 0.2722], ["O", 0.2134, 0.7191, 0.2154], ["Hf", 0.5424, 0.8857, 0.21], ["O", 0.9521, 0.241, 0.2007], ["O", 0.4162, 0.8086, 0.0894], ["O", 0.5162, 0.7292, 0.3166], ["O", 0.3613, 0.6752, 0.864], ["Zr", 0.3659, 0.8012, 0.7186], ["O", 0.5379, 0.4725, 0.9159], ["O", 0.2543, 0.4376, 0.8498], ["O", 0.5965, 0.9604, 0.5217], ["Hf", 0.4721, 0.6502, 0.0053], ["O", 0.145, 0.8073, 0.447], ["Zr", 0.3036, 0.7257, 0.3822], ["O", 0.3064, 0.5484, 0.3655], ["Zr", 0.5914, 0.0877, 0.6778], ["Hf", 0.0744, 0.7708, 0.6153], ["O", 0.2033, 0.8963, 0.6752], ["O", 0.7031, 0.8777, 0.3385], ["O", 0.9103, 0.6597, 0.0119], ["O", 0.9669, 0.6299, 0.564], ["O", 0.6915, 0.3552, 0.4145], ["O", 0.5266, 0.3737, 0.2584], ["O", 0.7658, 0.3892, 0.9921], ["Zr", 0.2472, 0.4837, 0.2067], ["Zr", 0.0852, 0.0222, 0.4345], ["O", 0.3495, 0.9514, 0.8452], ["O", 0.7113, 0.4023, 0.6666], ["O", 0.9133, 0.7147, 0.2581], ["Hf", 0.7073, 0.7714, 0.7593], ["O", 0.3963, 0.5195, 0.1054], ["O", 0.0456, 0.0119, 0.8436], ["O", 0.257, 0.0586, 0.0588], ["Hf", 0.0062, 0.858, 0.9229], ["Hf", 0.174, 0.6117, 0.8607], ["Zr", 0.9294, 0.1109, 0.7324], ["O", 0.0382, 0.2433, 0.983], ["Hf", 0.0485, 0.667, 0.1348], ["O", 0.5484, 0.5522, 0.4796], ["O", 0.1657, 0.7695, 0.9839], ["Hf", 0.4077, 0.0903, 0.953], ["O", 0.531, 0.1997, 0.5038], ["O", 0.9226, 0.4146, 0.4957], ["O", 0.7738, 0.0975, 0.6279], ["O", 0.2274, 0.3027, 0.2108], ["O", 0.0416, 0.4895, 0.7891], ["Zr", 0.6039, 0.748, 0.4878], ["Zr", 0.8859, 0.4664, 0.6741], ["O", 0.7632, 0.8128, 0.5875], ["O", 0.8273, 0.4613, 0.2755], ["O", 0.8268, 0.863, 0.8788], ["O", 0.4186, 0.0265, 0.6465], ["O", 0.6366, 0.5603, 0.1218], ["O", 0.2286, 0.6731, 0.6754], ["Hf", 0.7915, 0.9729, 0.4859], ["Zr", 0.1087, 0.3159, 0.826], ["Hf", 0.8753, 0.2869, 0.3679], ["O", 0.0239, 0.8682, 0.1159], ["O", 0.6269, 0.9472, 0.7967], ["O", 0.748, 0.6386, 0.4182], ["O", 0.9255, 0.2976, 0.7536], ["O", 0.7946, 0.6038, 0.7804], ["O", 0.8023, 0.1277, 0.8869], ["O", 0.4005, 0.8194, 0.5172], ["O", 0.4398, 0.267, 0.0203], ["O", 0.6295, 0.7046, 0.9214], ["O", 0.0042, 0.1794, 0.4408], ["Hf", 0.6017, 0.2106, 0.3237], ["Hf", 0.5723, 0.3912, 0.5608], ["Hf", 0.2464, 0.0657, 0.7082], ["Zr", 0.6498, 0.5217, 0.3121], ["O", 0.9737, 0.9596, 0.5914], ["O", 0.346, 0.9026, 0.2975], ["O", 0.5453, 0.017, 0.0483], ["O", 0.5213, 0.1812, 0.8181], ["O", 0.1461, 0.5383, 0.0414], ["O", 0.5126, 0.0521, 0.2991], ["Hf", 0.4178, 0.0038, 0.4579], ["Hf", 0.7095, 0.9804, 0.9677], ["O", 0.5464, 0.7352, 0.6741], ["Hf", 0.8461, 0.2265, 0.0437], ["O", 0.7622, 0.1362, 0.3755], ["Zr", 0.4169, 0.3534, 0.8371], ["O", 0.4278, 0.3746, 0.6635], ["O", 0.28, 0.2002, 0.8416], ["O", 0.9254, 0.9503, 0.3601], ["O", 0.6958, 0.848, 0.1079], ["O", 0.1398, 0.0265, 0.2539]]}, "structure_after_r2scan": {"lattice_angstrom": [[10.963, 0.181, 0.087], [0.181, 10.749, 0.103], [0.087, 0.103, 11.123]], "sites_fractional": [["Hf", 0.2326, 0.8861, 0.1428], ["Hf", 0.9273, 0.5766, 0.3898], ["Hf", 0.567, 0.3758, 0.0786], ["Zr", 0.766, 0.5783, 0.9708], ["Zr", 0.1246, 0.179, 0.1474], ["O", 0.8422, 0.0321, 0.087], ["O", 0.6824, 0.2321, 0.1488], ["Hf", 0.8503, 0.8852, 0.2158], ["O", 0.2498, 0.0755, 0.5011], ["O", 0.0992, 0.1856, 0.6878], ["O", 0.0373, 0.7395, 0.7973], ["O", 0.0729, 0.5322, 0.2775], ["O", 0.2169, 0.7129, 0.2179], ["Hf", 0.5418, 0.888, 0.207], ["O", 0.948, 0.2373, 0.2008], ["O", 0.4154, 0.8102, 0.0901], ["O", 0.5281, 0.7248, 0.3104], ["O", 0.3602, 0.6755, 0.8654], ["Zr", 0.366, 0.7968, 0.716], ["O", 0.5372, 0.4735, 0.916], ["O", 0.2521, 0.4341, 0.8548], ["O", 0.5964, 0.9612, 0.5208], ["Hf", 0.472, 0.6516, 0.003], ["O", 0.1516, 0.8013, 0.4507], ["Zr", 0.3103, 0.7202, 0.3816], ["O", 0.3125, 0.5403, 0.3653], ["Zr", 0.586, 0.0882, 0.6711], ["Hf", 0.0765, 0.7681, 0.6188], ["O", 0.2038, 0.8965, 0.6706], ["O", 0.7051, 0.8805, 0.341], ["O", 0.9157, 0.6638, 0.0136], ["O", 0.9699, 0.6295, 0.5633], ["O", 0.6895, 0.3602, 0.4109], ["O", 0.526, 0.3793, 0.259], ["O", 0.7664, 0.3917, 0.9948], ["Zr", 0.2526, 0.4798, 0.2102], ["Zr", 0.0864, 0.0162, 0.4352], ["O", 0.3478, 0.9488, 0.8399], ["O", 0.713, 0.4152, 0.6588], ["O", 0.9105, 0.7123, 0.2566], ["Hf", 0.7057, 0.7723, 0.7583], ["O", 0.3985, 0.5167, 0.1032], ["O", 0.038, 0.0118, 0.8437], ["O", 0.2536, 0.057, 0.0557], ["Hf", 0.0011, 0.8571, 0.9288], ["Hf", 0.1747, 0.6108, 0.8648], ["Zr", 0.9233, 0.1142, 0.7343], ["O", 0.0358, 0.243, 0.985], ["Hf", 0.051, 0.664, 0.1382], ["O", 0.544, 0.5611, 0.4765], ["O", 0.1641, 0.7654, 0.9873], ["Hf", 0.4022, 0.0871, 0.9473], ["O", 0.5317, 0.207, 0.5059], ["O", 0.9198, 0.4123, 0.4948], ["O", 0.7717, 0.0975, 0.6277], ["O", 0.2283, 0.2969, 0.2128], ["O", 0.0433, 0.4921, 0.7877], ["Zr", 0.608, 0.7505, 0.4884], ["Zr", 0.8874, 0.4713, 0.6732], ["O", 0.7643, 0.8095, 0.5881], ["O", 0.8293, 0.4655, 0.274], ["O", 0.8252, 0.8617, 0.8751], ["O", 0.4163, 0.0236, 0.6411], ["O", 0.6341, 0.5633, 0.1189], ["O", 0.232, 0.6683, 0.6794], ["Hf", 0.7942, 0.9721, 0.487], ["Zr", 0.107, 0.3146, 0.8279], ["Hf", 0.8721, 0.2886, 0.3667], ["O", 0.026, 0.8685, 0.1199], ["O", 0.6256, 0.9495, 0.7966], ["O", 0.7488, 0.6361, 0.4213], ["O", 0.9213, 0.3019, 0.7591], ["O", 0.7989, 0.6043, 0.7878], ["O", 0.7967, 0.1318, 0.8876], ["O", 0.405, 0.8157, 0.5127], ["O", 0.4419, 0.2645, 0.0155], ["O", 0.6289, 0.7097, 0.9225], ["O", 0.9999, 0.1752, 0.4408], ["Hf", 0.6003, 0.2137, 0.3268], ["Hf", 0.5737, 0.3991, 0.5595], ["Hf", 0.245, 0.0666, 0.7047], ["Zr", 0.6481, 0.531, 0.3082], ["O", 0.9748, 0.953, 0.5905], ["O", 0.3486, 0.9, 0.2963], ["O", 0.5413, 0.0153, 0.0447], ["O", 0.5139, 0.1801, 0.8109], ["O", 0.1477, 0.5313, 0.0469], ["O", 0.5112, 0.0553, 0.3], ["Hf", 0.415, 0.0021, 0.4555], ["Hf", 0.7079, 0.9801, 0.9652], ["O", 0.549, 0.7342, 0.6746], ["Hf", 0.8457, 0.2253, 0.0444], ["O", 0.7619, 0.1365, 0.3764], ["Zr", 0.4197, 0.3573, 0.8369], ["O", 0.4321, 0.3905, 0.6666], ["O", 0.2771, 0.1992, 0.837], ["O", 0.9286, 0.9453, 0.362], ["O", 0.6986, 0.8486, 0.1111], ["O", 0.1408, 0.024, 0.2552]]}, "run_times": ["r²SCAN and HSE06 on the channel's crystal in our DFT code (4 atoms): 11 s on 16 vCPUs (Intel Xeon).", "melt, quench and vibrations of the glass with PET-MAD, 6 runs (99 atoms): 1,323 to 3,395 s each on 4 vCPUs (AMD EPYC, Intel Xeon).", "r²SCAN relaxation of the glass in our DFT code, 6 runs (99 atoms): 97 to 280 s each on 16 vCPUs (AMD EPYC, Intel Xeon).", "levels of the glass in our DFT code, once with HSE06 and twice with dielectric-dependent PBE0, 6 runs (99 atoms): 339 to 911 s each on 16 vCPUs (AMD EPYC, Intel Xeon).", "melt and quench of the insulator on the channel with PET-MAD, 10 runs (282 atoms): 814 to 1,412 s each on 16 vCPUs (AMD EPYC, Intel Xeon).", "r²SCAN relaxation of the stack in our DFT code, 10 runs (372 atoms): 387 to 1,200 s each on 16 vCPUs (AMD EPYC, Intel Xeon)."]}